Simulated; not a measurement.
{"formula": "Ti4GeC3", "space_group": "P6_3/mmc", "property": "Raman spectrum", "method": {"name": "harmonic modes at Γ, from force constants by perturbation theory in r²SCAN", "program": "The DFT code, with our own scripts for the modes and their symmetries", "known_error": "In our tests on 8 metals, half of 23 measured Raman lines were met within 2.1%, but three were 13 to 15% off."}, "notes": ["Only a few kinds of bond are examined in naming a mode's motion, so it may also stretch others.", "The lines' areas aren't calculated.", "The k-points can move a metal's low modes far: in our tests a denser mesh raised one by half in one metal, and made a large imaginary one real in another."], "caution": "Some of these results are doubtful; see the notes after them.", "values": {"lines_allowed_by_symmetry": 10, "strongest_line_cm-1": null, "strongest_line_percent_of_area": null, "strongest_line_efficiency_1e-9_per_cm_per_sr": null, "total_efficiency_1e-9_per_cm_per_sr": null, "lines": [{"frequency_cm-1": 79, "symmetry": "E2g", "kinetic_energy_and_motion": "Ge 73%, Ti 24%"}, {"frequency_cm-1": 150, "symmetry": "E1g", "kinetic_energy_and_motion": "Ti 89%"}, {"frequency_cm-1": 156, "symmetry": "E2g", "kinetic_energy_and_motion": "Ti 65%, Ge 27%"}, {"frequency_cm-1": 227, "symmetry": "A1g", "kinetic_energy_and_motion": "Ti 91%"}, {"frequency_cm-1": 269, "symmetry": "E2g", "kinetic_energy_and_motion": "Ti 100%"}, {"frequency_cm-1": 270, "symmetry": "E1g", "kinetic_energy_and_motion": "Ti 100%"}, {"frequency_cm-1": 439, "symmetry": "A1g", "kinetic_energy_and_motion": "Ti 100%"}, {"frequency_cm-1": 595, "symmetry": "E2g", "kinetic_energy_and_motion": "C 89%; stretches Ti–C"}, {"frequency_cm-1": 595, "symmetry": "E1g", "kinetic_energy_and_motion": "C 89%; stretches Ti–C"}, {"frequency_cm-1": 630, "symmetry": "A1g", "kinetic_energy_and_motion": "C 91%; stretches Ti–C"}], "optical_modes_by_where_symmetry_allows_them": {"Raman": "3A1g + 3E1g + 4E2g", "infrared": "4A2u + 4E1u", "neither Raman nor infrared": "4B1g + 4B2u + 4E2u"}}, "structure": {"cell": {"a": 3.088, "c": 22.748}, "sites": [["Ti", "4e", 0, 0, 0.1583], ["Ti", "4f", "1/3", "2/3", 0.0527], ["Ge", "2c", "1/3", "2/3", 0.25], ["C", "2a", 0, 0, 0], ["C", "4f", "1/3", "2/3", 0.6114]], "relaxed_in": "r²SCAN", "starting_structure": "a calculated one from the Materials Cloud three-dimensional crystals database, as copied in the data set Massive Atomic Diversity"}, "ground_state": {"method": "r²SCAN", "program": "dft", "energy_above_hull_meV_per_atom": 0, "magnetic_order": "none"}, "notes_on_the_results": {"notes": ["In r²SCAN the crystal has no gap, so any laser would be in resonance.", "A separate calculation of its harmonic spectrum, by frozen waves, found no imaginary mode at its own wavevectors."]}, "run_times": {"this_property": ["r²SCAN DFPT Γ-point phonons with their ground state (16 atoms, 768 k-points): 16 min on 16 vCPUs (AMD EPYC)."]}}